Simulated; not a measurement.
{"material": "amorphous Ta₂O₅", "defect": "electrons trapped by the film itself, singly and as a closed-shell pair", "method": "These results are calculated by density functional theory, in the hybrid HSE06 unless a key names another functional. The film is modelled by 6 periodic cells, with no surface, which were chosen from 8 for a low energy and a wide gap. First the learned potential PET-MAD-S 1.6 quenched them from the melt at about 70 K/ps, with springs to keep hot anions from pairing. r²SCAN then aged each by keeping whichever of over 100 local disturbances lowered it, and r²SCAN+rVV10 relaxed it to zero stress. Plain r²SCAN then relaxed its atoms once more. Each site is one cell, with the deepest trap that was found in it at each charge. A pair can lie elsewhere than a single carrier, or switch several bonds, so U needn't be one trap's. Our plane-wave PAW DFT code relaxed each charge at fixed volume and spin, first in r²SCAN (500 eV) from distorted starts and from the neighbouring charges' structures, and then in HSE06 (450 eV) from the best of those, at Γ. Spin–orbit coupling and zero-point motion are left out. Charged cells have Kumagai and Oba's correction, and vertical levels that of Gake et al., both in our own code, with the film's dielectric constants from perturbation theory in r²SCAN, at Γ in one to three of its cells.", "known_error": "In our tests, mostly on vacancies, H and main-group guests in oxides and nitrides, a site's thermodynamic level in HSE06 moved by 0.05 eV in VASP at the same structures (root mean square), by 0.2 in a cell four times as large, and by 0.2 with 60% more starts, which moved a mean of six sites by 0.1. Most hardly moved, and a few by 1 eV or more. Those starts moved HSE06's vertical levels by 0.4 eV, and formation energies in both HSE06 and r²SCAN by 0.2, apart from two sites in Si₃N₄. Where we compared them, HSE06's gaps of such cells lay from about 1.5 eV under measured ones (SiO₂ and AlN) to about 1 over (Nb₂O₅), so whether a level near an edge is in a real film's gap isn't settled.", "check_against_measurements": "In HSE06, eleven vertical levels in amorphous oxides were 0.9 eV from measured absorption, photoemission and detrapping energies (root mean square), which misses our bar of 0.6, though an absorption also has the attraction that these leave out. The error in a change was 1.2 eV, against 2.1 for predicting none. HSE06's thermodynamic levels in two silicate glasses failed against redox potentials in melts: under 80% of pairs were in order, and changes were worse than predicting none. A melt compensates each charge and these cells don't, and the errors follow the defect's charge, by about 1 eV for each unit.", "definitions": "A level is the Fermi level at which two relaxed charges are equal in energy, whatever barrier lies between them. A vertical level keeps the atoms of its first charge, and has no attraction between electron and hole. Each method's edges are its own highest filled and lowest empty levels of the same cell with nothing added. They can be tail states, and they and the film's own traps can lie on the miscoordinated atoms that a fast quench leaves. U is the level at which a charge gains an electron less that at which it loses one. A carrier counts as spread if under about half of it lies in a sphere of 15 atoms' volume. So small a cell can't hold a shallow, hydrogen-like state. A state with no unpaired electron is spin-restricted. Each method has its own state of each charge, which is the lowest that it found, except that one with a spread carrier has to be 0.7 eV lower to count. Charges that weren't tried can be lower, as the film itself can trap further carriers. A bond is any contact within 0.45 Å of the covalent radii's sum that no third atom bridges at over 80°. An atom's spin or share is that in its Voronoi cell.", "charges_tried": ["0", "−1", "−2"], "site": "5 of 6", "the_host_cells_atoms_by_number_of_bonds_in_r2scan": {"O": {"2": 46, "3": 28, "4": 1}, "Ta": {"5": 4, "6": 22, "7": 4}}, "structure_before_relaxing_made_from_the_r2scan_host": {"lattice_angstrom": [[11.188, -0.169, 0.145], [-0.169, 11.082, -0.002], [0.145, -0.003, 11.201]], "positions_angstrom": {"O1": [6.1, 0.51, 3.44], "O2": [3.11, 2.19, 7.35], "O3": [4.38, 4.87, 0.02], "O4": [6.13, 5.09, 5.58], "O5": [0.82, 10.47, 2.0], "O6": [4.6, 9.61, 4.82], "O7": [9.09, 10.78, 1.97], "O8": [0.57, 0.98, 8.39], "O9": [0.73, 4.13, 7.54], "O10": [9.71, 7.68, 3.4], "O11": [3.5, 2.63, 1.59], "O12": [9.59, 8.35, 9.29], "O13": [4.01, 9.97, 1.25], "O14": [8.76, 10.92, 9.41], "O15": [4.6, 9.09, 10.07], "O16": [3.33, 5.51, 2.93], "O17": [3.1, 0.1, 9.02], "O18": [5.71, 1.5, 1.23], "O19": [4.59, 2.23, 10.13], "O20": [6.05, 4.83, 8.09], "O21": [6.39, 0.8, 9.21], "O22": [9.71, 0.14, 6.88], "O23": [9.81, 6.3, 5.38], "O24": [10.11, 3.0, 6.06], "O25": [3.86, 6.84, 5.2], "O26": [0.37, 4.98, 4.87], "O27": [10.15, 3.55, 3.37], "O28": [6.95, 10.17, 12.5], "O29": [2.79, 3.98, 9.33], "O30": [-0.03, 6.55, 7.56], "O31": [8.14, 2.35, 8.05], "O32": [9.14, 8.61, 0.85], "O33": [0.93, 9.66, 8.52], "O34": [7.57, 3.11, 5.21], "O35": [7.09, 9.66, 7.77], "O36": [0.01, 6.6, 10.35], "O37": [0.49, 1.55, 3.14], "O38": [0.89, 6.17, 2.88], "O39": [8.79, 1.08, 3.94], "O40": [1.52, 7.44, 5.15], "O41": [5.89, 5.18, 2.36], "O42": [2.36, 9.25, 3.44], "O43": [8.45, 7.59, 7.0], "O44": [1.82, 1.86, 10.88], "O45": [2.09, 7.64, 9.39], "O46": [1.74, 10.23, 5.74], "O47": [2.69, 7.3, 1.06], "O48": [7.92, 6.28, 9.79], "O49": [4.79, 10.83, 7.16], "O50": [7.19, 0.45, 6.14], "O51": [6.9, 3.79, 10.48], "O52": [0.43, 8.21, 1.3], "O53": [1.65, 4.66, 0.56], "O54": [2.71, 4.32, 5.5], "O55": [5.72, 6.98, 11.16], "O56": [10.16, 5.57, 1.59], "O57": [7.99, 1.14, 0.3], "O58": [3.09, 0.8, 3.71], "O59": [7.5, 2.82, 2.52], "O60": [0.53, 1.07, 5.44], "O61": [8.24, 5.35, 3.58], "O62": [7.25, 9.03, 10.39], "O63": [5.06, 3.07, 3.88], "O64": [3.33, 8.65, 7.23], "O65": [7.87, 9.23, 5.02], "O66": [10.68, -0.37, -0.19], "O67": [5.18, 7.85, 2.11], "O68": [5.91, 7.12, 8.54], "O69": [3.61, 5.64, 7.52], "O70": [5.64, 2.48, 7.24], "O71": [10.62, 9.77, 4.23], "O72": [2.04, 9.85, 10.88], "O73": [10.64, 8.9, 6.71], "O74": [8.71, 4.79, 7.34], "O75": [5.92, 7.94, 6.22], "Ta76": [8.67, 10.23, 11.2], "Ta77": [4.54, 1.67, 2.87], "Ta78": [6.48, 2.0, 10.72], "Ta79": [6.83, 4.14, 3.71], "Ta80": [2.9, 3.38, -0.1], "Ta81": [3.0, 8.69, 5.35], "Ta82": [2.57, 3.99, 7.44], "Ta83": [1.21, 0.3, 10.06], "Ta84": [7.77, 7.99, 8.67], "Ta85": [10.18, 5.46, 3.55], "Ta86": [0.65, 6.26, 0.85], "Ta87": [8.11, 0.46, 7.83], "Ta88": [3.06, 9.19, 9.05], "Ta89": [5.53, 8.94, 0.55], "Ta90": [11.35, 10.69, 7.07], "Ta91": [5.21, 6.3, 6.72], "Ta92": [6.24, 5.57, 9.9], "Ta93": [4.51, 6.12, 1.58], "Ta94": [7.18, 3.6, 6.96], "Ta95": [10.26, 9.18, 2.29], "Ta96": [4.57, 1.22, 8.19], "Ta97": [10.3, 2.02, 4.45], "Ta98": [7.61, 0.88, 2.38], "Ta99": [10.47, 4.8, 6.7], "Ta100": [0.14, 7.77, 8.89], "Ta101": [9.44, 8.26, 5.37], "Ta102": [1.36, 0.01, 3.9], "Ta103": [2.2, 5.79, 4.43], "Ta104": [6.16, 9.85, 5.91], "Ta105": [2.3, 9.15, 1.49]}}, "gap_in_hse06_ev": 4.89, "gap_in_r2scan_ev": 3.77, "levels": [{"charges": "0/−1", "above_valence_edge_in_hse06_ev": 4.48, "below_conduction_edge_in_hse06_ev": 0.41, "above_valence_edge_in_r2scan_ev": 3.65}, {"charges": "−1/−2", "above_valence_edge_in_hse06_ev": 4.77, "below_conduction_edge_in_hse06_ev": 0.12, "above_valence_edge_in_r2scan_ev": 3.94}, {"charges": "0/−2", "above_valence_edge_in_hse06_ev": 4.62, "below_conduction_edge_in_hse06_ev": 0.26, "above_valence_edge_in_r2scan_ev": 3.8}], "vertical_levels": [{"from_charge": "−1", "to_charge": "0", "above_valence_edge_in_hse06_ev": 3.46, "below_conduction_edge_in_hse06_ev": 1.43}, {"from_charge": "−2", "to_charge": "−1", "above_valence_edge_in_hse06_ev": 3.86, "below_conduction_edge_in_hse06_ev": 1.02}], "u_by_charge_in_hse06_ev": {"−1": 0.28}, "states_in_hse06": [{"charge": "0", "unpaired_electrons": 0, "lowest_of_the_charges_tried_at_fermi_levels": "below 4.48 eV", "unpaired_electrons_tried_in_either_method": [0], "starts": {"HSE06": 1, "r²SCAN": 2}, "largest_force_ev_per_angstrom": 0.025}, {"charge": "−1", "unpaired_electrons": 1, "carriers": "bound", "lowest_of_the_charges_tried_at_fermi_levels": "above 4.48 eV and below 4.77 eV", "correction_included_in_hse06_ev": 0.06, "atoms_with_most_spin": [{"atom": "Ta99", "spin": 0.32, "bonds": "O at 1.89, O at 1.97, O at 1.99, O at 2.02, O at 2.04, O at 2.08 Å"}, {"atom": "Ta85", "spin": 0.28, "bonds": "O at 1.94, O at 1.96, O at 2.02, O at 2.03, O at 2.06, O at 2.09, O at 2.33 Å"}], "other_minima": [{"uncorrected_energy_over_this_in_hse06_ev": 0.21, "unpaired_electrons": 1}, {"uncorrected_energy_over_this_in_hse06_ev": 0.25, "unpaired_electrons": 1}, {"uncorrected_energy_over_this_in_hse06_ev": 0.39, "unpaired_electrons": 1}], "unpaired_electrons_tried_in_either_method": [1], "starts": {"HSE06": 6, "r²SCAN": 6}, "largest_force_ev_per_angstrom": 0.019, "relaxed_positions_of_atoms_that_moved_over_0.15_angstrom": {"O23": [9.94, 6.43, 5.43], "O61": [8.26, 5.32, 3.73]}}, {"charge": "−2", "unpaired_electrons": 0, "carriers": "bound", "lowest_of_the_charges_tried_at_fermi_levels": "above 4.77 eV", "correction_included_in_hse06_ev": 0.25, "trapped_pairs": [{"what": "a pair of electrons", "mainly_on": [{"atom": "Ta99", "share": 0.3, "bonds": "O at 1.91, O at 1.98, O at 2.03, O at 2.06, O at 2.08, O at 2.10 Å"}, {"atom": "Ta85", "share": 0.26, "bonds": "O at 1.98, O at 1.98, O at 1.99, O at 2.07, O at 2.10, O at 2.15, O at 2.37 Å"}]}], "unpaired_electrons_tried_in_either_method": [0], "starts": {"HSE06": 1, "r²SCAN": 16}, "largest_force_ev_per_angstrom": 0.031, "relaxed_positions_of_atoms_that_moved_over_0.15_angstrom": {"O9": [0.81, 4.11, 7.36], "O23": [10.03, 6.52, 5.49], "O26": [0.58, 4.99, 4.93], "O47": [2.86, 7.36, 1.1], "O54": [2.92, 4.35, 5.48], "O56": [10.07, 5.41, 1.69], "O61": [8.26, 5.3, 3.83], "O74": [8.59, 4.81, 7.24], "Ta85": [10.23, 5.44, 3.83], "Ta86": [0.46, 6.13, 0.95], "Ta99": [10.37, 4.78, 6.56]}}]}